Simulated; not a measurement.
{"formula": "Sr2ZnBiP", "space_group": "P2_1/m", "property": "point defect", "of": {"defect": "Zn vacancy"}, "method": {"name": "DD-RSH-CAM supercell at one k-point, with the atoms held where r²SCAN+rVV10 left them after a search in PBEsol, and corrected for its size", "program": "VASP 6.6.1, with our DFT code for the band gap and the permittivities, and pydefect 0.10.1 for the correction"}, "notes": ["Charges from +2 to −2 were calculated, in a supercell of 50 atoms whose images lie 11.2 Å apart. There, at one mean-value k-point, away from Γ, VASP relaxed 26 defect structures with PBEsol, and then, with r²SCAN+rVV10, the best at each charge that the defect held. A relaxation stops, often at its first step in the second functional, once it is predicted to gain under 4 meV more in the first or 8 meV in the second, and that gain is counted. One that runs out of steps may have up to 50 meV left. The size correction (after Kumagai and Oba) uses a static permittivity of 13 to 20 by axis.", "VASP then ran DD-RSH-CAM on six of the defect's structures and on the perfect cell, with the atoms held. Those are the states that were stable in r²SCAN or might become so, and the hybrid hasn't tested any other charge. The valence-band top is the perfect cell's highest level, moved by r²SCAN's step from its k-point to the true top, and the gap of 0.9 eV is DD-RSH-CAM's by our DFT code. These values leave out spin–orbit coupling, which narrows the ground state's gap by 0.14 eV. DD-RSH-CAM's share of exact exchange falls from 100% at short range to 10% at long range, which is the inverse of the crystal's electronic permittivity, and is half way between at 0.4 Å.", "At a charge of 0 or above, the vacancy's holes can bond the anions around it in many ways. So further starting structures brought those anions together, or moved one towards the empty site. The most promising new structures, if any, were also relaxed in r²SCAN+rVV10, and count where it finds them clearly lower. A still lower one isn't ruled out.", "Only the nearest neighbours are listed, so longer bonds may be left out.", "The remaining notes are on the crystal's structure and ground state.", "Without spin–orbit coupling, the gap in r²SCAN+rVV10 of a compound of Pb, Bi or Po can be far wider than the real one, as it is in PbTe and Bi₂Te₃.", "With spin–orbit coupling a gap in r²SCAN+rVV10 is usually too narrow, so it needn't be nearer the real one than the gap without."], "caution": "Some of these results are doubtful; see the notes after them.", "structure": {"cell": {"a": 7.585, "b": 4.484, "c": 9.378, "beta": 106.74}, "sites": [["Sr", "2e", 0.1946, 0.25, 0.3932], ["Sr", "2e", 0.2259, 0.25, 0.9733], ["Zn", "2e", 0.5191, 0.25, 0.74], ["Bi", "2e", 0.6938, 0.25, 0.3014], ["P", "2e", 0.8286, 0.25, 0.8235]], "relaxed_in": "r²SCAN+rVV10", "starting_structure": "a calculated one from the Alexandria database"}, "values": {"host_band_gap_eV": 0.92, "stable_charges": [0, -1, -2], "transition_levels": [{"charges": "0/-1", "above_valence_band_eV": 0.31, "below_conduction_band_eV": 0.61}, {"charges": "-1/-2", "above_valence_band_eV": 0.37, "below_conduction_band_eV": 0.56}]}, "ground_state": {"method": "r²SCAN+rVV10", "program": "our DFT code", "energy_above_hull_meV_per_atom": 3, "magnetic_order": "none"}, "notes_on_the_results": {"notes": ["As the Fermi level rises through the gap, the defect's charge goes from 0 to −1, then −2. (0/−1) lies 0.31 eV above the valence-band top and 0.61 eV below the conduction-band bottom. (−1/−2) lies 0.37 eV above the valence-band top and 0.56 eV below the conduction-band bottom. No positive state was found to be stable in the gap (though the crossing (+1/0) lies only 0.21 eV inside the valence band).", "Counting from the valence-band top, the study from r²SCAN+rVV10's energies, in HSE06's gap of 0.8 eV, has (0/−1) at 0.12 eV; (−1/−2) at 0.30 eV. That puts (0/−1) 0.72 eV and (−1/−2) 0.54 eV below HSE06's conduction-band bottom. That study's energy at a charge of −1 isn't plain r²SCAN's, whose self-interaction tends to spread a carrier. The trapped hole's energy is taken from its orbital, as calculated in the same structure without that carrier.", "At a charge of −2, its nearest P (at first 2.25 Å away) moves by under 0.05 Å on average, and its 2 nearest Bi (at first 2.73 Å away) move by under 0.05 Å on average. At a charge of −1, with one unpaired electron and 61% of the atoms' spin on one P and one Bi, its nearest P (at first 2.25 Å away) moves about 0.15 Å inwards, and its 2 nearest Bi (at first 2.73 Å away) move about 0.1 Å inwards. At a charge of 0, one Bi atom nearby moves 1.0 Å towards the site, and then has 1 Zn at 2.77 Å, 1 P at 2.82 Å and 4 Sr at 3.50 to 3.56 Å.", "The charge −1 is stable by only 0.03 eV, which is within this method's error, so it may not be stable at all."], "on_the_method": {"known_error": "This sort of defect wasn't checked systematically, but donors' levels deeper than 0.1 eV were 0.4 eV from measured ones on average, and anion vacancies' 0.2 eV."}}, "run_times": {"this_property": ["Our DFT code, r²SCAN DFPT permittivity and Born charges with their ground state (10 atoms, 120 k-points, further k-points of its own for the field's response): 2.2 min on 16 vCPUs (AMD EPYC).", "Our DFT code, RPA@r²SCAN dielectric matrix at one q-point with its ground state (10 atoms, 2 k-points, 1,274 empty bands, 150 eV screening cutoff): 39 s on 16 vCPUs (Intel Xeon).", "Our DFT code, DD-RSH-CAM single point (10 atoms, 50 k-points): 1.8 min on 16 vCPUs (Intel Xeon).", "Our DFT code, DD-RSH-CAM's screened stand-in single point with band energies (10 atoms, 50 k-points, bands at 1 k-point): 3.1 min on 16 vCPUs (Intel Xeon).", "Our DFT code, r²SCAN single point, 2 runs (10 atoms): 10 s (36 k-points) and 22 s (120 k-points) on 4 vCPUs (AMD EPYC).", "Our DFT code, r²SCAN single point with band energies (10 atoms, 72 k-points, bands at 134 k-points): 13 s on 16 vCPUs (AMD EPYC).", "Our DFT code, r²SCAN single point with band energies, 2 runs (10 atoms, 72 k-points): 16 s (bands at 16 k-points) and 16 s (bands at 15 k-points) on 4 vCPUs (AMD EPYC).", "Our DFT code, HSE06 single point with band energies (10 atoms, 50 k-points, bands at 1 k-point): 1.7 min on 16 vCPUs (AMD EPYC).", "Our DFT code, r²SCAN single point with band energies (10 atoms, 72 k-points, bands at 4 k-points): 19 s on 4 vCPUs (Intel Xeon).", "Our DFT code, r²SCAN DFPT Γ-point phonons, permittivity and Born charges with their ground state (10 atoms, 120 k-points, further k-points of its own for the field's response): 1.9 min on 16 vCPUs (AMD EPYC).", "pydefect, finite-size charge corrections, 32 runs: 1 to 6 s each on 4 vCPUs, summing to 74 s.", "Its runs, timed or not, include those on the perfect crystal, and the semilocal search for the defect's structures."]}}